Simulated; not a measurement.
{"formula": "BaAg(SeO4)2", "space_group": "P-1", "property": "altermagnetism and spin splitting", "method": {"name": "r²SCAN", "program": "dft", "known_error": "Its classing of a given order agreed with a second analysis for all 137 antiferromagnets in our tests, so it is as sure as the calculated order and structure."}, "notes": ["These values belong to the calculated collinear order, which may well not be the real one, and another order would have others.", "The remaining notes are on the crystal's structure and ground state.", "r²SCAN can choose the wrong magnetic order, or give one to a crystal that really has none."], "caution": "The crystal's structure or ground state is in some doubt; see the notes after the results.", "structure": {"cell": {"a": 5.097, "b": 5.126, "c": 8.134, "alpha": 87.09, "beta": 72.43, "gamma": 61.32}, "sites": [["Ag", "1a", 0, 0, 0], ["Ba", "1g", 0, 0.5, 0.5], ["Se", "2i", 0.4825, 0.7684, 0.2409], ["O", "2i", 0.1607, 0.2617, 0.8198], ["O", "2i", 0.2298, 0.0632, 0.1695], ["O", "2i", 0.354, 0.8341, 0.4548], ["O", "2i", 0.4935, 0.4593, 0.1896]], "relaxed_in": "r²SCAN", "starting_structure": "a calculated one from the Alexandria database"}, "values": {"is_altermagnet": false, "largest_spin_moment_within_a_sphere_μB": 0.51}, "ground_state": {"method": "r²SCAN", "program": "dft", "energy_above_hull_meV_per_atom": 46, "magnetic_order": "antiferromagnetic", "kind_of_order_is_decided_in_this_method": false}, "notes_on_the_results": {"notes": ["In the calculated order, spins are parallel out to 5.10 Å, and opposed in all of the Ag–Ag pairs at 5.13 Å and in all at 5.21 Å. The real crystal's pattern can be another.", "It isn't an altermagnet, since a translation takes one spin's atoms to the other's, which makes the two spins' bands the same at every k-point. None of the orders that were searched is one.", "The remaining notes are on the crystal's structure and ground state.", "The crystal's relaxation began in space group R-3 with 12 atoms in the primitive cell, and didn't keep that symmetry.", "The magnetic order is undecided, since the lowest states are too close to rank with confidence.", "Without a U, the gap in r²SCAN of a compound with moments on an open d shell can be several times too narrow."]}}